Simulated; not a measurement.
{"formula": "Sn5As4S", "space_group": "I4/mmm", "property": "band gap", "method": {"name": "HSE06, without phonons or spin–orbit coupling, but for the values that name the coupling", "program": "dft", "known_error": "In our tests HSE06 closed several narrow gaps, of up to 0.3 eV, and an optical one of 0.75 eV. A zero can also be false where the real crystal has a lower symmetry."}, "notes": ["The calculation keeps the crystal's symmetry, so it could miss a gap that needs orbitals or charges to order, or atoms to pair."], "values": {"band_gap_eV": 0.0, "band_gap_with_spin_orbit_eV": 0.0}, "structure": {"cell": {"a": 4.062, "c": 28.93}, "sites": [["Sn", "2a", 0, 0, 0], ["Sn", "4e", 0, 0, 0.1998], ["Sn", "4e", 0, 0, 0.3989], ["As", "4e", 0, 0, 0.0996], ["As", "4e", 0, 0, 0.2999], ["S", "2b", 0, 0, 0.5]], "relaxed_in": "r²SCAN", "starting_structure": "a calculated one from the Alexandria database"}, "ground_state": {"method": "r²SCAN", "program": "dft", "energy_above_hull_meV_per_atom": 52, "band_gap_eV": 0.0, "band_gap_with_spin_orbit_eV": 0.0, "magnetic_order": "none"}, "notes_on_the_results": {"notes": ["When HSE06 is made self-consistent with spin–orbit coupling, there is still no gap."]}, "run_times": {"this_property": ["HSE06 single point with band energies (10 atoms, 81 k-points, bands at 10 k-points): 32 s on 16 vCPUs (AMD EPYC).", "r²SCAN+SOC single point with band energies (10 atoms, 128 k-points, with a search for the band edges over many further k-points): 20 s on 16 vCPUs (AMD EPYC).", "HSE06+SOC single point with band energies (10 atoms, 81 k-points, bands at 5 k-points): 2.2 min on 32 vCPUs (AMD EPYC).", "Together these used 86 vCPU-minutes."]}}